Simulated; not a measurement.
{"title": "GeH₂(g) → GeH₂*, at the two atoms of the upper terrace's last dimer (bare Si and bare Si) on Si(001)-2×1 with rebonded SB steps", "sort": "addition to dangling bonds", "process": "epitaxy on Si from the vapour, or its doping, pretreatment or contamination", "equation": "GeH₂(g) → GeH₂*", "surface": "Si(001)-2×1 with rebonded SB steps: a strip of the top layer, three dimers long, that repeats every eight surface spacings. The steps cross its dimer rows, and the lower terrace's first atoms are bonded to their edges. It is clean. The site is the two atoms of the upper terrace's last dimer (Si and Si), which are bare. In the equation, * marks a group on the surface.", "molecules": ["germylene"], "series": [{"series": "addition to dangling bonds, as the reaction changes (crystal: Si; face: (001)-2×1 with rebonded SB steps; cover of the other sites: none; at the two atoms of the upper terrace's last dimer (bare Si and bare Si))", "what_changes": "the reaction", "here": "GeH₂(g) → GeH₂*"}, {"series": "addition to dangling bonds, as the site changes (reaction: GeH₂(g) → GeH₂*; crystal: Si; face: (001)-2×1 with rebonded SB steps; cover of the other sites: none)", "what_changes": "the site", "here": "at the two atoms of the upper terrace's last dimer (bare Si and bare Si)"}, {"series": "addition to dangling bonds, as the cover of the other sites changes (reaction: GeH₂(g) → GeH₂*; crystal: Si; face: (001)-2×1 with rebonded SB steps; at the two atoms of the upper terrace's last dimer (bare Si and bare Si))", "what_changes": "the cover of the other sites", "here": "none"}], "method": {"slab": "The slab has 7 atomic layers, and was built at the bulk's r²SCAN+rVV10 lattice constants. Its lowest two layers are held, as is the underside's ending of H. The top's reconstruction and cover were chosen, and weren't tested against others. For this record DFT relaxed all but the 128 held atoms of the slab's 268 (Si₂₀₄H₆₄), in a periodic cell of 15.37 by 30.75 Å at 90° (4.73 nm²) that is 27.5 Å high.", "dft": "Plane-wave PAW DFT in our DFT code, with a cutoff of 510 eV (around which the plane waves fade out), the single k-point (0.25, 0.25), Gaussian smearing of 0.02 eV and a dipole correction. Each gas is one molecule in a box, at the same cutoff. Structures were converged on r²SCAN+rVV10's own forces, to 0.03 eV/Å unless a doubt says otherwise, by our optimiser, in which a learned potential only chooses the next point. Each energy is then a single point with a search for lower electronic states, magnetic ones included. The values in HSE06-D3(BJ), rev-vdW-DF2 and RPBE are such single points on r²SCAN+rVV10's structures, and not those methods' own minima or saddles. RPBE has no dispersion term, so can put a state that dispersion binds, as it does a large adsorbed molecule, far too high.", "search": "Paths were searched with the potential PET-MAD (PET-MAD-S 1.6, learned from r²SCAN without spin), with D3(BJ) added. From 1 choice of reacting atoms it relaxed 98 poses with the bonds half made, tried to climb from 5 of them to saddles, and drove the bonds from 10 other starts, and found 12 paths, repeats included. One of the lowest paths was then tried in DFT. A lower path, or another reaction altogether, may exist. Any barrier between the gas and the path's start wasn't searched for in DFT.", "zero_point_terms": "They are harmonic, from the vibrations of 10 atoms at and around the reacting bonds, with all the others held. Each is for r²SCAN+rVV10's own states, and needn't suit a method whose value is between others."}, "known_errors": ["This sort of step missed our check against measurements. Against the measured activation energy of acetylene's sticking on Si(001), with zero-point terms added and the lowest of our mechanisms, r²SCAN+rVV10 was 0.50 eV too low (311% of its size). On the same structures the error was 0.48 eV (302%) in HSE06-D3(BJ), 0.41 eV (255%) in rev-vdW-DF2, 0.01 eV (6%) in RPBE. An apparent activation energy of sticking is only a rough measure of the saddle's energy from the gas.", "In 94 random steps of this kind, a second search with two to four times the tries found a path more than 0.1 eV lower, or one with no barrier, in 6, where barriers averaged 1.0 eV. Six slower ones hadn't ended, and neither search can find a mechanism that wasn't among its routes.", "On our structures, mostly of non-metals, VASP's single points repeated 133 of r²SCAN+rVV10's barriers to 0.008 eV on average (1% of their mean size), and 159 reaction energies to 0.012 eV (1%). A finer k-mesh moved such values by under 0.01 eV on average (under 1%), and by 0.17 eV at most.", "Energies are electronic ones, extrapolated to no smearing, with no zero-point, thermal or entropy terms and no spin–orbit coupling. They hold for this slab and coverage, and the slab's size wasn't varied for this case."], "doubts": ["Some of these results are doubtful; see the notes after them."], "reacting_bonds": {"site_and_mechanism": "the Ge atom bridges the two sites", "bonds_to_form": ["Ge269–Si3", "Ge269–Si4"]}, "outcome": "No barrier was found along this path. DFT followed it downhill to the reacted state. It starts 0.10 eV below the reactants apart, with the gas's nearest atom 4.1 Å from one of the surface's.", "values": [{"quantity": "barrier from the path's start to its end", "definition": "No saddle was found, in r²SCAN+rVV10. The other methods didn't test that.", "eV": {"r²SCAN+rVV10": 0.0}}, {"quantity": "reaction energy, with further reactions", "definition": "The energy of the path's end less that of the reactants apart. It's negative where the step releases energy. The product is the minimum in which this path ends, and may not be the lowest. It isn't that of the equation as written, since other bonds have changed too (in the path's end, Si3–H270 formed, and Ge269–H270 parted).", "eV": {"r²SCAN+rVV10": -2.86, "HSE06-D3(BJ)": -2.87, "rev-vdW-DF2": -2.58, "RPBE": -2.24}, "agreement": "The slab's 3 methods with dispersion agree on the sign, and span 0.29 eV, or 10% of r²SCAN+rVV10's value. RPBE, without dispersion, has the same sign as r²SCAN+rVV10.", "zero_point_term_to_add_eV": {"r²SCAN+rVV10": 0.12}}, {"quantity": "reaction energy to the lowest product found", "definition": "The same equation's energy, to the lowest product of a separate search over sites and conformers, which a learned potential proposed and DFT relaxed. No path to that product was calculated. This case's series take this value. Its route or site, before it relaxed: the Ge atom bridges the two sites. In it Si3 is bonded to Ge269, Si4, Si27 and Si31; Si4 is bonded to Ge269, Si3, Si28 and Si32; Ge269 is bonded to H270, H271, Si4 and Si3.", "eV": {"r²SCAN+rVV10": -3.11, "HSE06-D3(BJ)": -3.08, "rev-vdW-DF2": -2.67, "RPBE": -2.37}, "agreement": "The slab's 3 methods with dispersion agree on the sign, and span 0.44 eV, or 14% of r²SCAN+rVV10's value. RPBE, without dispersion, has the same sign as r²SCAN+rVV10."}], "notes": ["HSE06-D3(BJ)'s values are less sure, since the program warned of the surface before the step and the path's end (dispersion reference change)."], "states": {"about": "All of these are r²SCAN+rVV10's, unless a key names another method. An atom's number is its place in the cell, and a bonded neighbour is any atom within about 1.3 times the sum of the covalent radii, which at a saddle can be a mere contact. Energies count from the surface before the step, with any arriving gas far away. Stiff vibrations are the harmonic ones above 1300 cm⁻¹, of the atoms around the reacting bonds alone. Bader's charges are left out where their basins were doubtful, and on a slab with covalent bonds between like atoms, where their signs can mislead. Löwdin's are on another scale, and are too positive by the electrons that their orbitals miss, as their mean shows. A slab's gap and edges are those of the whole thin slab at its k-points, surface states and underside included, so they aren't the material's own. Those points omit Γ, so they can overstate even the slab's gap, and serve only to compare states. Where a molecule has no bound empty level, its LUMO is a state of its box. The dipole is the whole cell's, and is positive where its positive end is on top.", "in_order": [{"state": "the surface before the step", "is": "a minimum", "bonded_neighbours_Å": {"Si3": "Si4 2.31, Si27 2.44, Si31 2.46", "Si4": "Si3 2.31, Si28 2.35, Si32 2.43, Si59 2.86"}, "loewdin_charges_e": {"Si3": -0.09, "Si4": 0.18, "mean of all atoms": 0.04}, "gap_eV": {"r²SCAN+rVV10": 0.39, "HSE06-D3(BJ)": 0.65}, "band_edges_from_the_vacuum_eV": {"r²SCAN+rVV10": {"highest_filled": -5.05, "lowest_empty": -4.66}, "HSE06-D3(BJ)": {"highest_filled": -5.15, "lowest_empty": -4.49}}, "dipole_e_Å": -0.39}, {"state": "the arriving gas", "is": "a molecule of GeH₂", "stiff_vibrations_per_cm": [1905, 1916], "bonded_neighbours_Å": {"Ge269": "H270 1.59, H271 1.59"}, "loewdin_charges_e": {"Ge269": 0.25, "mean of all atoms": 0.04}, "homo_lumo_gap_eV": {"r²SCAN+rVV10": 2.47, "HSE06-D3(BJ)": 3.18}}, {"state": "the path's start", "is": "no minimum, but the point from which DFT's free relaxation began, as the potential's search placed it", "energy_eV": -0.1, "lengths_Å": {"Ge269–Si3": 4.97, "Ge269–Si4": 4.1}, "other_bonds_since_the_reactants": "Si4–Si59 parted"}, {"state": "the path's end", "is": "a minimum", "energy_eV": -2.86, "lengths_Å": {"Ge269–Si3": 2.79, "Ge269–Si4": 2.45}, "stiff_vibrations_per_cm": [1681, 1881], "bonded_neighbours_Å": {"Si3": "H270 1.58, Si4 2.38, Si27 2.42, Si31 2.45, Ge269 2.79", "Si4": "Si3 2.38, Si28 2.43, Si32 2.43, Ge269 2.45", "Ge269": "H271 1.59, H270 1.95, Si4 2.45, Si3 2.79"}, "loewdin_charges_e": {"Si3": 0.21, "Si4": 0.02, "Ge269": 0.08, "mean of all atoms": 0.04}, "gap_eV": {"r²SCAN+rVV10": 0.39, "HSE06-D3(BJ)": 0.67}, "dipole_e_Å": -0.34, "other_bonds_since_the_reactants": "Si3–H270 formed, and Ge269–H270 parted"}]}, "structures": {"about": "Positions in Å of the reacting groups and the atoms that hold them, with the vacuum along +z. The slab is periodic in its plane, so two bonded atoms may be printed a cell apart. The minima and saddles are r²SCAN+rVV10's.", "the path's start": "Si3 8.63 15.02 14.50; Si4 10.86 14.97 15.01; Si27 7.71 13.03 13.57; Si28 11.46 13.05 13.61; Si31 7.78 17.19 13.82; Si32 11.42 17.06 13.88; Ge269 10.53 14.87 19.10; H270 8.99 14.63 19.46; H271 10.87 13.40 19.60", "the path's end": "Si3 8.48 15.04 14.77; Si4 10.85 14.98 14.90; Si27 7.74 13.09 13.53; Si28 11.45 13.03 13.59; Si31 7.79 17.18 13.80; Si32 11.42 17.08 13.83; Ge269 9.91 15.07 17.16; H270 8.16 15.13 16.32; H271 9.73 13.49 17.05"}, "notes_on_the_results": {"doubts": ["At the path's end one of a fragment's own H atoms bridges to its site. The equation's product has no such bridge, and the way on to it wasn't calculated.", "Each slab's structure was made without spin, and wasn't made again where a single point found a lower state, to keep the steps buckled. ", "The program warned of the lowest product in HSE06-D3(BJ) (dispersion reference change).", "By the path's end, Si3–H270 formed, and Ge269–H270 parted too. The equation doesn't show that, and the energies include it."]}, "run_times": ["relaxations with the learned potential PET-MAD and D3(BJ) (268 atoms): 100 s on 8 vCPUs (AMD EPYC).", "r²SCAN+rVV10 relaxation in our DFT code, with the learned potential PET-MAD choosing the steps, 9 runs (268 to 271 atoms): 184 to 1,258 s each on 16 vCPUs (AMD EPYC, Intel Xeon).", "a run of our DFT code that needed more memory, 14 runs (268 to 271 atoms): 120 to 515 s each on 16 vCPUs (AMD EPYC, AMD EPYC 9755, Intel Xeon).", "r²SCAN+rVV10 single point in our DFT code, with a search for lower electronic states, 11 runs (268 to 271 atoms): 378 to 3,084 s each on 32 vCPUs (AMD EPYC, Intel Xeon).", "search for the step's paths with the learned potential PET-MAD and D3(BJ) (271 atoms): 1,952 s on 16 vCPUs (Intel Xeon).", "r²SCAN+rVV10 relaxation of a molecule in our DFT code, with the learned potential PET-MAD choosing the steps (3 atoms): 18 s on 8 vCPUs (AMD EPYC).", "r²SCAN+rVV10 single point of a molecule in our DFT code, with a search for lower electronic states (3 atoms): 21 s on 8 vCPUs (AMD EPYC).", "r²SCAN+rVV10 search for saddles and their ends in our DFT code, with the learned potential PET-MAD choosing the steps (271 atoms): 944 s on 16 vCPUs (AMD EPYC).", "rev-vdW-DF2 single point of a molecule in our DFT code, with a search for lower electronic states (3 atoms): 18 s on 8 vCPUs (AMD EPYC).", "RPBE single point of a molecule in our DFT code, with a search for lower electronic states (3 atoms): 14 s on 8 vCPUs (AMD EPYC).", "HSE06-D3(BJ) single point of a molecule in our DFT code, with a search for lower electronic states (3 atoms): 18 s on 8 vCPUs (AMD EPYC).", "rev-vdW-DF2 single point in our DFT code, with a search for lower electronic states, 3 runs (268 to 271 atoms): 218 to 658 s each on 32 vCPUs (AMD EPYC, Intel Xeon).", "RPBE single point in our DFT code, with a search for lower electronic states, 3 runs (268 to 271 atoms): 506 to 730 s each on 16 vCPUs (AMD EPYC).", "HSE06-D3(BJ) single point in our DFT code, with a search for lower electronic states (268 atoms): 69 s on one H200.", "HSE06-D3(BJ) single point in our DFT code, with a search for lower electronic states (271 atoms): 2,372 s on 32 vCPUs (AMD EPYC 9755).", "r²SCAN+rVV10 force constants by finite differences in our DFT code, 2 runs (268 to 271 atoms): 1,873 to 2,321 s each on 16 vCPUs (AMD EPYC).", "r²SCAN+rVV10 force constants by finite differences in our DFT code (3 atoms): 59 s on 8 vCPUs (Intel Xeon).", "search for the lowest product with the learned potential PET-MAD and D3(BJ) (271 atoms): 831 s on 16 vCPUs (AMD EPYC).", "HSE06-D3(BJ) single point in our DFT code, with a search for lower electronic states (271 atoms): 71 s on one H100."]}